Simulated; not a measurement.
{"formula": "SrPd6Si4", "space_group": "P-6m2", "property": "Bader charges", "method": {"name": "r²SCAN, with Bader's analysis of the density", "program": "our DFT code", "known_error": "In our tests on over 100 crystals, our DFT code's and VASP's mean charges of an element differed by 0.01 e in the median, and by about 0.3 e at most, in perchlorates, where our DFT code's match a calculation with all the electrons."}, "notes": ["Sites are numbered by element in the order of the structure's list, and are given only where an element's atoms differ by 0.05 e or more.", "A Bader charge is not an oxidation state: in a salt it's usually smaller, and in an alloy it also counts how the atoms share the space.", "Our own script averages the atoms' charges, and gives any maximum of the density on a bond between two like atoms of a non-metal or metalloid to those atoms.", "Electrons between the atoms, as in an electride, count as an atom's unless the density has a maximum there."], "values": {"mean_charges_e": {"Sr": 1.38, "Pd": -0.52, "Si": 0.43}, "charges_of_unlike_sites_e": {"Pd1": -0.49, "Pd2": -0.55, "Si1": 0.7, "Si2": 0.35}, "mean_basin_volumes_Å3": {"Sr": 16.5, "Pd": 17.3, "Si": 13.1}}, "structure": {"cell": {"a": 7.063, "c": 4.004}, "sites": [["Sr", "1a", 0, 0, 0], ["Pd", "3j", 0.533, 0.467, 0], ["Pd", "3k", 0.2008, 0.7992, 0.5], ["Si", "1c", "1/3", "2/3", 0], ["Si", "3k", 0.7977, 0.2023, 0.5]], "relaxed_in": "r²SCAN", "starting_structure": "a calculated one from the Alexandria database"}, "ground_state": {"method": "r²SCAN", "program": "our DFT code", "energy_above_hull_meV_per_atom": 5, "magnetic_order": "none"}, "run_times": {"this_property": ["Our DFT code, r²SCAN single point with Bader charges (11 atoms, 588 k-points): 41 s on 4 vCPUs (AMD EPYC)."]}}